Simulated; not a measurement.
{"formula": "MgB7", "space_group": "Imma", "property": "doping limits", "method": {"name": "r²SCAN supercells of the charged native defects, at one k-point, corrected for their size, and set against HSE06's band edges", "program": "VASP 6.6.1, with our DFT code for the band edges and the permittivity, and pydefect 0.10.1 for the correction", "known_error": "Where two crystals' limits differed by 0.75 eV or more, the one with the lower value had reached the higher measured carrier density in 26 of 26 p-type pairs, mostly against three oxides, and 36 of 47 n-type ones, and in wide gaps the limits can be too hopeful by 0.7 eV or more."}, "notes": ["A limit is the Fermi level at which the first of these native defects costs nothing, and says nothing of whether a dopant dissolves or is shallow.", "The remaining notes are on the crystal's structure and ground state.", "The gap in r²SCAN is typically 20 to 30% too narrow, by our tests."], "structure": {"cell": {"a": 5.957, "b": 10.437, "c": 8.1}, "sites": [["Mg", "4c", 0.25, 0.25, 0.25], ["Mg", "4e", 0, 0.25, 0.6347], ["B", "8h", 0, 0.0825, 0.1761], ["B", "8h", 0, 0.1411, 0.3843], ["B", "8h", 0, 0.1662, 0.9755], ["B", "16j", 0.1557, 0.0637, 0.8368], ["B", "16j", 0.2468, 0.078, 0.0447]], "relaxed_in": "r²SCAN", "starting_structure": "a measured one from the Crystallography Open Database"}, "values": {"host_band_gap_eV": 2.16, "p_type_limit_above_valence_band_eV": 0.06, "n_type_limit_below_conduction_band_eV": 0.25, "growth_for_these_limits": "the best for each doping"}, "ground_state": {"method": "r²SCAN", "program": "our DFT code", "energy_above_hull_meV_per_atom": 0, "magnetic_order": "none"}, "notes_on_the_results": {"notes": ["The limits are from vacancies of Mg and B; interstitial Mg and B; the antisites Mg on B and B on Mg. Of the sites of B, only three were calculated. Net charges are in brackets, with any spin. The elements' usual charges are no guide here, so each is taken with its electrons paired at growing charges of both signs, up to one that is too great for it, and beyond 4 only as far as its ions' full charges lead. One that involves only Mg keeps its usual charge, though. Unpaired electrons are tried where one of those states has a level for them. A listed state needn't be the defect's stable one anywhere in the gap, and at a high charge may include carriers that the host traps beside it. A defect that rebuilds its bonds in a way that wasn't calculated may cost less, which would make a limit too hopeful. The supercell has 128 atoms, and its images lie 10.1 Å apart. There, at one mean-value k-point, away from Γ, VASP relaxed 98 defect structures with PBEsol, and then, with r²SCAN, each defect's best at each charge that it held. A relaxation stops, often at its first step in the second functional, once it is predicted to gain under 4 meV more in the first or 8 meV in the second, and that gain is counted. One that runs out of steps may have up to 50 meV left. The size correction (after Kumagai and Oba) uses a static permittivity of 12 to 63 by axis.", "Aligned by the mean electrostatic potential, HSE06's valence-band top lies 0.46 eV below r²SCAN's, and its conduction-band bottom 0.02 eV above r²SCAN's, whose gap is 1.68 eV with the supercell's settings. The chemical potentials are bounded by the crystal's competing phases, calculated in our DFT code with r²SCAN at 0 K. Any lower form of its own formula is ignored.", "p-type limit: 0.06 eV, counted from the valence-band top into the gap. With the Fermi level there, interstitial B (3+) costs nothing. By HSE06's edges that is too near the edge to tell whether p-type doping is hindered. This is in the growth that favours p-type doping most, with chemical potentials, counted from the elements at 0 K, of −0.33 eV for Mg and −0.13 eV for B, in equilibrium with solid MgB₄ from the Materials Project.", "In that growth, with the Fermi level at the valence-band top, the formation energies, in the order in which the donors would pin it, are −0.19 eV for interstitial B (3+), 0.61 eV for interstitial Mg (2+), 0.82 eV for interstitial B (2+, spin 1/2), 1.24 eV for the B vacancy (3+), 1.99 eV for B on Mg (3+), 1.53 eV for B on Mg (2+, spin 1/2), 2.60 eV for Mg on B (3+), 1.87 eV for the B vacancy (2+, spin 1/2), 1.18 eV for B on Mg (+), 3.10 eV for Mg on B (2+, spin 1/2), 2.25 eV for interstitial B (+), 2.32 eV for the B vacancy (+), 2.55 eV for interstitial Mg (+, spin 1/2) and 3.78 eV for Mg on B (+, spin 1). Where a defect costs more at a greater charge, by these energies it never takes that charge with the Fermi level in the gap. Interstitial B (3+) has 6 B at 1.70 to 1.81 Å.", "n-type limit: 0.25 eV, counted from the conduction-band bottom into the gap. With the Fermi level there, the Mg vacancy (2−) costs nothing. By HSE06's edges that is too near the edge to tell whether n-type doping is hindered. This is in the same growth.", "In that growth, with the Fermi level at the conduction-band bottom, the formation energies, in the order in which the acceptors would pin it, are −0.50 eV for the Mg vacancy (2−), 1.92 eV for the B vacancy (3−), 1.61 eV for the B vacancy (2−, spin 1/2), 3.85 eV for B on Mg (3−), 1.36 eV for the Mg vacancy (−, spin 1/2), 3.40 eV for B on Mg (2−, spin 1/2), 5.61 eV for interstitial B (3−), 2.32 eV for the B vacancy (−, spin 1), 2.91 eV for B on Mg (−), 4.28 eV for Mg on B (−) and 4.77 eV for interstitial B (−). Where a defect costs more at a greater charge, by these energies it never takes that charge with the Fermi level in the gap. Around the Mg vacancy (2−), its 14 nearest B (at first 2.33 to 2.84 Å away) move by under 0.05 Å on average.", "Interstitial B (2−), Mg on B (3−) and Mg on B (2−) are left out, since each doesn't hold that charge here, and gives electrons to the conduction band or to distant atoms. A hole or an electron in a wide orbital that is made of a band's own states is taken to move with that band's edge from r²SCAN to HSE06. The formation energies above include that change, which is 0.02 eV for interstitial Mg (+, spin 1/2), 0.92 eV for B on Mg (3+), 0.46 eV for B on Mg (2+, spin 1/2), 0.46 eV for the Mg vacancy (−, spin 1/2), 0.03 eV for interstitial B (−), 0.03 eV for interstitial B (3−) and 0.03 eV for B on Mg (3−)."]}, "run_times": {"this_property": ["Our DFT code, r²SCAN single point (32 atoms, 45 k-points): 5 s on 4 vCPUs (AMD EPYC).", "Our DFT code, HSE06 single point with band energies (32 atoms, 45 k-points, bands at 7 k-points): 78 s on 16 vCPUs (AMD EPYC).", "Our DFT code, r²SCAN single point with band energies (32 atoms, 75 k-points, bands at 4 k-points): 11 s on 4 vCPUs (Intel Xeon).", "Our DFT code, r²SCAN DFPT Γ-point phonons, permittivity and Born charges with their ground state (32 atoms, 72 k-points, further k-points of its own for the field's response): 1.8 min on 16 vCPUs (AMD EPYC).", "Our DFT code, r²SCAN DFPT Γ-point phonons with their ground state (32 atoms, 256 k-points): 62 s on 16 vCPUs (AMD EPYC).", "pydefect, finite-size charge corrections, 125 runs: 2 to 4 s each on 4 vCPUs, summing to 5.8 min.", "Its runs, timed or not, include those on the perfect crystal, and any on an element, but not those behind its hull of competing phases."]}}